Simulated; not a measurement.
{"formula": "Tb6Ni2Ga", "space_group": "Immm", "property": "electric field gradients and quadrupole couplings", "method": {"name": "r²SCAN", "program": "our DFT code", "known_error": "In our tests on 74 crystals, 83 quadrupole couplings of various elements lay typically 10% from the measured ones, and within 25% four times in five, though small ones can be far off."}, "notes": ["The gradients are for atoms at rest. Vzz is the tensor's principal value of largest size. A coupling is the size of eQVzz/h, for the isotope's tabulated quadrupole moment Q (Stone, IAEA, INDC(NDS)-0833, 2021). A site's number counts its element's sites in the structure's order.", "In our tests on five metals of lanthanides with 4f in the core, each relaxed in both codes, our DFT code's and VASP's gradients at atoms other than the lanthanide and Pt differed by up to a quarter, and small ones and their asymmetries by more.", "Any hyperfine field from the 4f moments of Tb is left out.", "The remaining notes are on the crystal's structure and ground state.", "Tb is calculated as trivalent, with its 4f electrons held in the core, so their moment and levels are left out. Its PAW file is pslibrary's, regenerated with an added f projector that was set by agreement with VASP."], "caution": "Some of these results are doubtful; see the notes after them.", "structure": {"cell": {"a": 9.224, "b": 9.658, "c": 9.921}, "sites": [["Tb", "8l", 0, 0.3045, 0.2334], ["Tb", "8m", 0.1926, 0, 0.1726], ["Tb", "8n", 0.287, 0.3209, 0], ["Ni", "4g", 0, 0.1499, 0], ["Ni", "4i", 0, 0, 0.3775], ["Ga", "2b", 0, 0.5, 0.5], ["Ga", "2d", 0.5, 0, 0.5]], "relaxed_in": "r²SCAN", "starting_structure": "a calculated one from the Materials Project"}, "values": {"sites": {"Tb1": {"Vzz_1e21_V_per_m2": null}, "Tb2": {"Vzz_1e21_V_per_m2": null}, "Tb3": {"Vzz_1e21_V_per_m2": null}, "Ni1": {"Vzz_1e21_V_per_m2": 5.78, "asymmetry": 0.72, "isotope": "61Ni", "quadrupole_coupling_size_MHz": 22.6, "highest_NQR_line_MHz": 12.3}, "Ni2": {"Vzz_1e21_V_per_m2": -6.17, "asymmetry": 0.83, "isotope": "61Ni", "quadrupole_coupling_size_MHz": 24.2, "highest_NQR_line_MHz": 13.4}, "Ga1": {"Vzz_1e21_V_per_m2": 1.86, "asymmetry": 0.69, "Vzz_axis": "along b", "isotope": "69Ga", "quadrupole_coupling_size_MHz": 7.69, "highest_NQR_line_MHz": 4.14}, "Ga2": {"Vzz_1e21_V_per_m2": 2.73, "asymmetry": 0.12, "Vzz_axis": "along b", "isotope": "69Ga", "quadrupole_coupling_size_MHz": 11.3, "highest_NQR_line_MHz": 5.65}}}, "ground_state": {"method": "r²SCAN", "program": "our DFT code", "energy_above_hull_meV_per_atom": 6, "magnetic_order_without_4f_moments": "none"}, "notes_on_the_results": {"notes": ["In 10²¹ V/m², Vzz comes out as +11.4 (asymmetry 0.69) at Tb1, +2.65 (asymmetry 0.65) at Tb2 and −16.8 (asymmetry 0.09) at Tb3. That isn't given as a value, since the 4f electrons are frozen as a round shell, which leaves out their own gradient.", "By Löwdin's projections, Ga1's p orbital along the axis of Vzz holds 0.92 electrons, and the two across it 0.90 each on average; Ga2's p orbital along the axis of Vzz holds 0.81 electrons, and the two across it 0.88 each on average. These counts move charge from anions to cations, so they compare only between sites with like neighbours, and to about 0.03 electron. In our tests an imbalance of under 0.2 electron followed the gradient poorly.", "The gradient at Ni1 and Ni2 is less sure than the known error says. In our repeats of gradients over 0.3 × 10²¹ V/m² that passed our other checks, our DFT code's and VASP's sizes differed by over a quarter at 17 of 48 sites of Ni and 12 of 44 of Ir, against 4% of all others.", "At Ni1 and Ni2, a coarser mesh of k-points may change the gradient by up to a quarter, or by 0.04 × 10²¹ V/m² where it is small.", "Where the asymmetry is near 1, Vzz's sign and axis say little."]}, "run_times": {"this_property": ["Our DFT code, r²SCAN single point with electric field gradients, 2 runs (18 atoms): 21 s (6×6×6 k-mesh) and 50 s (500 k-points) on 16 vCPUs (AMD EPYC).", "Our DFT code, r²SCAN single point (18 atoms, 6×6×6 k-mesh): 37 s on 16 vCPUs (AMD EPYC).", "Together these used 29 vCPU-minutes."]}}